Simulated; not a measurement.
{"formula": "Pd4BiSb12", "space_group": "Im-3", "property": "relaxed structure and formation energy", "method": {"name": "r²SCAN+rVV10", "program": "dft"}, "notes": ["A learned potential took the relaxation's first steps, and DFT finished it. No distortion of lower symmetry was looked for, except any that an order of spins or orbitals brings, so the crystal may be unstable against one.", "The values with spin–orbit coupling rest on a further run, with no atom moved. All the others leave it out.", "The hull is built from a list of measured and predicted phases of these elements, in the same method. Most of those were relaxed by a learned potential and then loosely by DFT, which in a few left the potential's cell as it was.", "In our tests the cohesive energies of 22 transition metals missed by 0.4 eV per atom on average, and a compound carries its elements' errors in proportion.", "Without spin–orbit coupling, which lowers free atoms of Tl, Pb, Bi and Po, the cohesive energy is too high.", "The states at the Fermi level are averaged over about 0.1 eV.", "Our list of phases has no other structure of this formula, so none was compared."], "values": {"formation_energy_eV_per_atom": -0.179, "energy_above_hull_meV_per_atom": 72, "cohesive_energy_eV_per_atom": 3.35, "band_gap_eV": 0.0, "states_at_fermi_level_per_eV_per_atom": 0.55, "unenhanced_sommerfeld_coefficient_mJ_per_K2_per_mol_of_atoms": 1.3, "density_g_per_cm3": 8.13, "volume_Å3_per_atom": 25.17, "magnetic_order": "none", "formation_energy_with_spin_orbit_eV_per_atom": -0.188, "band_gap_with_spin_orbit_eV": 0.0, "states_at_fermi_level_with_spin_orbit_per_eV_per_atom": 0.53, "dimensions_of_bonding": 3, "is_polar": false, "nearest_neighbours_Å": {"Pd–Sb": 2.69, "Bi–Sb": 3.54}, "neighbours": {"Pd": "6 Sb at 2.69 Å [octahedron, angles 85 to 95°]", "Bi": "12 Sb at 3.54 Å [distorted icosahedron]", "Sb": "2 Pd at 2.69 Å, 2 Sb at 2.88 and 3.03 Å and 1 Bi at 3.54 Å"}, "lowest_mixture_of_other_formulas": [{"formula": "PdSb2", "space_group": "Pa-3", "share_of_atoms": 0.706, "formation_energy_eV_per_atom": -0.353, "structure_is_from": "the Materials Project"}, {"formula": "Sb", "share_of_atoms": 0.176}, {"formula": "BiSb", "space_group": "R3m", "share_of_atoms": 0.118, "formation_energy_eV_per_atom": -0.015, "structure_is_from": "the Materials Project"}], "energy_above_that_mixture_meV_per_atom": 72}, "structure": {"cell": {"a": 9.494}, "sites": [["Pd", "8c", 0.25, 0.25, 0.25], ["Bi", "2a", 0, 0, 0], ["Sb", "24g", 0, 0.1518, 0.3403]], "relaxed_in": "r²SCAN+rVV10", "before_relaxation": {"source": "a calculated one from the Alexandria database", "space_group": "Im-3", "cell": {"a": 9.596}, "sites": [["Pd", "8c", 0.25, 0.25, 0.25], ["Bi", "2a", 0, 0, 0], ["Sb", "24g", 0, 0.1527, 0.3399]]}}, "notes_on_the_results": {"notes": ["The formation energy is relative to fcc Pd (ferromagnetic in r²SCAN+rVV10, unlike the real metal; the moments lower that metal by about 10 meV per Pd atom), rhombohedral Bi and rhombohedral Sb.", "No lower state came from starting with parallel or opposed spins."], "on_the_method": {"known_error": "On compounds with a large volume per atom in our tests, it missed measured formation enthalpies by 0.06 eV per atom and volumes by 1.7% on average. Its competing phases and elements may have used any of our builds. Put on one zero, their energies agreed within 0.13 meV per atom in nine of ten, but about one magnetic run in fifty ended in another state."}}, "run_times": {"relaxation_and_ground_state": ["The learned potential PET-MAD, first guess at the structure, which DFT may not use (17 atoms): 9 s on 4 vCPUs (AMD EPYC).", "r²SCAN+rVV10 single point, 4 runs (17 atoms): from 18 s (5×5×5 k-mesh, light settings) to 36 s (128 k-points, light settings) on 4 vCPUs (Intel Xeon), summing to 2.0 min.", "r²SCAN+rVV10 single point, 4 runs (spin-polarised, light settings): from 9 s (17 atoms, 5×5×5 k-mesh) to 61 s (34 atoms, 64 k-points) on 16 vCPUs (Intel Xeon), summing to 2.1 min.", "r²SCAN+rVV10 relaxation, 2 runs (17 atoms): 14 s (6×6×6 k-mesh, 4 steps) and 17 s (5×5×5 k-mesh, 5 steps) on 16 vCPUs.", "r²SCAN+rVV10 single point with band energies (17 atoms, 5×5×5 k-mesh, bands at 35 k-points): 10 s on 16 vCPUs (Intel Xeon).", "r²SCAN+rVV10 single point with density of states (17 atoms, 4×4×4 k-mesh, 8×8×8 k-mesh for the density of states): 15 s on 16 vCPUs (Intel Xeon).", "r²SCAN+rVV10+SOC single point with density of states (17 atoms, 4×4×4 k-mesh, 8×8×8 k-mesh for the density of states): 62 s on 16 vCPUs (Intel Xeon).", "Together these used 74 vCPU-minutes."]}}